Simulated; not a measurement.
{"material": "amorphous Lu₀.₇Zr₀.₃O₁.₆₅ on monolayer MoSe₂", "family": "amorphous insulators on monolayer channels", "design": {"channel": "MoSe2", "host": "Lu", "guest": "Zr", "share": 0.3, "nitrogen": 0}, "what": "one cell of amorphous Lu₀.₇Zr₀.₃O₁.₆₅", "formula": "Lu26Zr11O61", "method": "Quenched from the melt with the learned potential PET-MAD, which also gave the vibrations, and relaxed with its cell in r²SCAN (our DFT code). The gap with vibrations is from one snapshot, so its difference from the gap at rest is noisy. A gap is at Γ. It passes over one filled level for every 20 anions, and up to as many empty ones that are spread over fewer than ten atoms. The optical permittivity is from r²SCAN in VASP.", "check_against_measurements": {"summary": "This method failed its check, against 20 barriers for holes by photoemission on MoS₂ and WS₂ of one or more layers. A change of insulator was 1.31 eV off (root mean square), where 0.5 was allowed and predicting no change gives 1.28. The values were 1.0 eV off, and the worst, one each of TiO₂ and ZnO, 2.5 eV. Three changes of channel on silica were 0.95 eV off, against 0.57. Six conduction edges by internal photoemission were from 0.4 eV too low to 1.4 eV too high. These figures are from before hydrogen was tethered to the anions in the melt. The channel's gap, which the barrier for electrons subtracts, is unchecked, as are the density, the permittivity and the bonds.", "properties": {}}, "caveats": ["By our own rule, a cell is partly crystallised if its cations' strongest Bragg peak is over half a perfect crystal's. Glassy ones have 0.15 to 0.4 of it, and some lie between.", "The hybrid's gaps of these glasses can miss those of real films by about 2 eV either way. Silica's is 9.9 eV against a measured 8.9 (Afanas'ev and Stesmans, 2000)."], "quench_ps": 13.8, "partly_crystallised": false, "density_g_cm3": 8.137, "optical_permittivity_zz": 3.936, "gap_ev": {"r2scan": 4.181, "hse06": 5.305, "dielectric_dependent_pbe0": 6.08, "dielectric_dependent_pbe0_with_vibrations": 5.888}, "cations": {"Lu": {"anions_around": 6.5, "median_bond_angstrom": 2.236}, "Zr": {"anions_around": 6.091, "median_bond_angstrom": 2.117}}, "largest_force_left_ev_angstrom": 0.051, "structure_from_learned_potential": {"lattice_angstrom": [[11.048, 0.0, 0.0], [0.0, 11.048, 0.0], [0.0, 0.0, 11.048]], "sites_fractional": [["O", 0.9076, 0.6003, 0.3059], ["Zr", 0.0797, 0.154, 0.6226], ["O", 0.6545, 0.2604, 0.5883], ["O", 0.2089, 0.0352, 0.235], ["Lu", 0.6413, 0.463, 0.1843], ["Zr", 0.9428, 0.6949, 0.4523], ["O", 0.6107, 0.5239, 0.6111], ["Lu", 0.7054, 0.4128, 0.4743], ["O", 0.3581, 0.8991, 0.9129], ["O", 0.9842, 0.502, 0.9594], ["Lu", 0.5708, 0.2288, 0.9792], ["O", 0.3306, 0.7814, 0.1586], ["O", 0.5647, 0.8264, 0.9688], ["O", 0.5094, 0.3113, 0.1876], ["O", 0.9048, 0.2579, 0.0278], ["Lu", 0.2946, 0.5053, 0.8035], ["Lu", 0.7644, 0.1528, 0.7195], ["Lu", 0.5567, 0.1367, 0.2775], ["O", 0.78, 0.555, 0.0891], ["Lu", 0.3396, 0.9754, 0.5494], ["O", 0.61, 0.5267, 0.359], ["O", 0.2002, 0.3082, 0.6644], ["Zr", 0.8492, 0.9837, 0.4256], ["Lu", 0.0067, 0.4214, 0.632], ["O", 0.3378, 0.5547, 0.345], ["O", 0.0952, 0.5342, 0.4907], ["O", 0.792, 0.3434, 0.287], ["O", 0.0308, 0.2761, 0.217], ["O", 0.2154, 0.8565, 0.6494], ["Zr", 0.5181, 0.9235, 0.8202], ["Zr", 0.5979, 0.455, 0.778], ["O", 0.4624, 0.1062, 0.4555], ["Lu", 0.1919, 0.6755, 0.2643], ["O", 0.7662, 0.5503, 0.8231], ["O", 0.859, 0.0275, 0.8382], ["O", 0.3946, 0.0913, 0.6958], ["O", 0.0628, 0.7514, 0.1421], ["O", 0.973, 0.0796, 0.3216], ["O", 0.5306, 0.7731, 0.4256], ["Zr", 0.1647, 0.6807, 0.6169], ["Lu", 0.3518, 0.4313, 0.1954], ["Lu", 0.3311, 0.9925, 0.0886], ["Lu", 0.249, 0.4116, 0.4793], ["O", 0.2469, 0.6986, 0.8415], ["O", 0.1477, 0.2557, 0.9396], ["O", 0.6821, 0.8277, 0.7456], ["Zr", 0.6301, 0.8445, 0.5695], ["O", 0.3152, 0.5718, 0.6096], ["Lu", 0.5325, 0.7935, 0.2269], ["Lu", 0.4756, 0.5861, 0.4801], ["O", 0.5228, 0.6183, 0.1199], ["O", 0.0198, 0.8277, 0.8306], ["O", 0.8707, 0.4855, 0.5135], ["O", 0.1229, 0.7508, 0.4373], ["O", 0.9078, 0.0231, 0.0913], ["O", 0.3953, 0.148, 0.9859], ["O", 0.1377, 0.4941, 0.2221], ["Lu", 0.814, 0.4086, 0.9542], ["Lu", 0.0504, 0.9352, 0.1831], ["O", 0.4861, 0.9815, 0.2039], ["O", 0.1917, 0.0878, 0.4929], ["O", 0.8279, 0.7659, 0.959], ["Lu", 0.2926, 0.2015, 0.8312], ["O", 0.1049, 0.5423, 0.7434], ["O", 0.6203, 0.0639, 0.8612], ["Zr", 0.1452, 0.1736, 0.3307], ["O", 0.6873, 0.1406, 0.105], ["Lu", 0.3802, 0.6916, 0.9926], ["Zr", 0.1874, 0.881, 0.8356], ["O", 0.4381, 0.3741, 0.501], ["O", 0.7024, 0.0079, 0.5713], ["O", 0.9714, 0.7041, 0.6413], ["O", 0.7113, 0.8247, 0.1665], ["O", 0.2718, 0.3, 0.3146], ["Zr", 0.8549, 0.1821, 0.1967], ["O", 0.738, 0.091, 0.3322], ["Lu", 0.0106, 0.1128, 0.9356], ["O", 0.1433, 0.0688, 0.7726], ["Lu", 0.8775, 0.8807, 0.7112], ["O", 0.4399, 0.3399, 0.7725], ["O", 0.4678, 0.8662, 0.6509], ["O", 0.7019, 0.298, 0.8263], ["O", 0.6161, 0.4218, 0.9867], ["O", 0.143, 0.9776, 0.0022], ["Lu", 0.8714, 0.7141, 0.1551], ["Lu", 0.9514, 0.6462, 0.8458], ["Zr", 0.4791, 0.2286, 0.5907], ["Lu", 0.9803, 0.427, 0.3379], ["O", 0.4899, 0.5884, 0.8499], ["Lu", 0.6623, 0.6566, 0.9639], ["O", 0.2883, 0.4923, 0.0114], ["O", 0.805, 0.8085, 0.515], ["O", 0.9445, 0.023, 0.5827], ["O", 0.9387, 0.2506, 0.7037], ["Lu", 0.0974, 0.3944, 0.0567], ["O", 0.9211, 0.8453, 0.324], ["Lu", 0.7426, 0.9495, 0.0092], ["O", 0.0614, 0.2936, 0.4726]]}, "structure_after_r2scan": {"lattice_angstrom": [[11.456, 0.24, 0.292], [0.24, 10.891, 0.173], [0.292, 0.173, 10.694]], "sites_fractional": [["O", 0.8876, 0.5771, 0.3109], ["Zr", 0.0638, 0.1505, 0.6329], ["O", 0.6597, 0.2983, 0.5989], ["O", 0.1992, 0.0144, 0.2454], ["Lu", 0.6068, 0.48, 0.1599], ["Zr", 0.9322, 0.6839, 0.4525], ["O", 0.5956, 0.5669, 0.596], ["Lu", 0.7342, 0.4351, 0.472], ["O", 0.3667, 0.9151, 0.8947], ["O", 0.9842, 0.4811, 0.8969], ["Lu", 0.5645, 0.2345, 0.9827], ["O", 0.3333, 0.7905, 0.1516], ["O", 0.564, 0.8534, 0.9691], ["O", 0.5044, 0.3074, 0.183], ["O", 0.9053, 0.2613, 0.0343], ["Lu", 0.2967, 0.5226, 0.7895], ["Lu", 0.7758, 0.1562, 0.7248], ["Lu", 0.5618, 0.1374, 0.2791], ["O", 0.7705, 0.5464, 0.0774], ["Lu", 0.3627, 0.988, 0.553], ["O", 0.6185, 0.5117, 0.348], ["O", 0.1931, 0.3441, 0.6878], ["Zr", 0.8306, 0.9765, 0.4538], ["Lu", 0.0124, 0.4486, 0.6819], ["O", 0.3478, 0.5331, 0.2845], ["O", 0.0917, 0.5337, 0.4821], ["O", 0.8236, 0.3247, 0.3298], ["O", 0.032, 0.2611, 0.2233], ["O", 0.2424, 0.8485, 0.6417], ["Zr", 0.5327, 0.9472, 0.8049], ["Zr", 0.5905, 0.4601, 0.7756], ["O", 0.4812, 0.1148, 0.4631], ["Lu", 0.2018, 0.6579, 0.2273], ["O", 0.7359, 0.5492, 0.8079], ["O", 0.8547, 0.0238, 0.8549], ["O", 0.4095, 0.0991, 0.7079], ["O", 0.0442, 0.7263, 0.1185], ["O", 0.9692, 0.0644, 0.3431], ["O", 0.5201, 0.7561, 0.4209], ["Zr", 0.1656, 0.7035, 0.5724], ["Lu", 0.3256, 0.3796, 0.1645], ["Lu", 0.322, 0.9992, 0.0896], ["Lu", 0.239, 0.3961, 0.4926], ["O", 0.2342, 0.7029, 0.904], ["O", 0.1476, 0.2062, 0.9826], ["O", 0.676, 0.8075, 0.7605], ["Zr", 0.6174, 0.7511, 0.5869], ["O", 0.307, 0.5777, 0.5747], ["Lu", 0.5288, 0.8058, 0.2218], ["Lu", 0.4597, 0.5645, 0.4411], ["O", 0.5357, 0.648, 0.0988], ["O", 0.0372, 0.8455, 0.8208], ["O", 0.8762, 0.5136, 0.5532], ["O", 0.1236, 0.7504, 0.3843], ["O", 0.9105, 0.0137, 0.1078], ["O", 0.3914, 0.1659, 0.9986], ["O", 0.1325, 0.4791, 0.192], ["Lu", 0.8124, 0.4103, 0.9356], ["Lu", 0.0468, 0.9118, 0.2043], ["O", 0.4766, 0.995, 0.2055], ["O", 0.2005, 0.0884, 0.5113], ["O", 0.8513, 0.7609, 0.9433], ["Lu", 0.2861, 0.2268, 0.8454], ["O", 0.1224, 0.5966, 0.7334], ["O", 0.6285, 0.0786, 0.8636], ["Zr", 0.137, 0.1528, 0.3433], ["O", 0.6934, 0.1508, 0.1098], ["Lu", 0.4065, 0.7268, 0.9738], ["Zr", 0.1997, 0.8912, 0.832], ["O", 0.4258, 0.3695, 0.4987], ["O", 0.7194, 0.0138, 0.6064], ["O", 0.9895, 0.7544, 0.6079], ["O", 0.7065, 0.8263, 0.1586], ["O", 0.2575, 0.2812, 0.3203], ["Zr", 0.8623, 0.1792, 0.2157], ["O", 0.7368, 0.0796, 0.3391], ["Lu", 0.0088, 0.0926, 0.945], ["O", 0.1529, 0.0768, 0.7783], ["Lu", 0.8678, 0.8629, 0.7388], ["O", 0.4424, 0.345, 0.7628], ["O", 0.4867, 0.8671, 0.6449], ["O", 0.6993, 0.3018, 0.8341], ["O", 0.5803, 0.4305, 0.972], ["O", 0.1449, 0.9536, 0.0118], ["Lu", 0.8545, 0.7048, 0.1621], ["Lu", 0.0401, 0.6738, 0.9183], ["Zr", 0.4971, 0.2385, 0.5992], ["Lu", 0.9965, 0.4179, 0.3424], ["O", 0.4671, 0.5998, 0.8274], ["Lu", 0.683, 0.6878, 0.9403], ["O", 0.2611, 0.4158, 0.9623], ["O", 0.779, 0.7891, 0.5194], ["O", 0.9403, 0.0331, 0.601], ["O", 0.9452, 0.2601, 0.7369], ["Lu", 0.0751, 0.3689, 0.0408], ["O", 0.9022, 0.8304, 0.3248], ["Lu", 0.74, 0.9765, 0.0214], ["O", 0.061, 0.2862, 0.4885]]}, "run_times": ["r²SCAN and HSE06 on the channel in our DFT code, 2 runs (3 to 12 atoms): 10 to 58 s each on 16 vCPUs (AMD EPYC).", "melt, quench and vibrations of the glass with PET-MAD, 6 runs (98 atoms): 1,719 to 1,880 s each on 4 vCPUs (AMD EPYC).", "r²SCAN relaxation of the glass in our DFT code, 6 runs (98 atoms): 248 to 1,108 s each on 16 vCPUs (AMD EPYC, Intel Xeon).", "levels of the glass in our DFT code, once with HSE06 and twice with dielectric-dependent PBE0, 6 runs (98 atoms): 368 to 1,515 s each on 16 vCPUs (AMD EPYC, Intel Xeon).", "melt and quench of the film with PET-MAD, 16 runs (126 atoms): 690 to 2,438 s each on 4 vCPUs (AMD EPYC, Intel Xeon).", "relaxation of the sheet on the film with PET-MAD and D3, 16 runs (162 atoms): 338 to 727 s each on 4 vCPUs (AMD EPYC).", "r²SCAN+rVV10 relaxation of the stack in our DFT code, 16 runs (162 atoms): 112 to 568 s each on 16 vCPUs (AMD EPYC, Intel Xeon)."]}